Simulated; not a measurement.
{"formula": "Zr6Sn2O", "space_group": "P4/mnc", "property": "optical response and colour of a metal", "method": {"name": "r²SCAN", "program": "dft", "known_error": "In our tests on 21 metals, its reflectance near 633 nm missed the measured one by 4 percentage points in the median, but by 19 to 28 in copper, TiN and AuAl₂, and in an earlier test by 38 in VN."}, "notes": ["The spectrum is that of independent particles, without local fields or spin–orbit coupling. The free electrons' damping isn't calculated, but taken as 0.1 eV. The transitions between bands are smeared by 0.1 eV, and their lifetimes, which would smooth peaks and dips, are left out.", "A reflectance is a flat surface's at normal incidence, and the colour is that of its mirror reflection in daylight. They and ε are means over polarisations. The film is free-standing and has that mean ε, and the sunlight is AM1.5G. The sphere is far smaller than the wavelength, and a value for a range is a mean over photon energy.", "The lowest plasmon is taken as the first energy at which ε₁ rises through zero with an ε₂ under 2, or under 5 if that zero is sharp. The strongest peak of energy loss can lie far higher. Over 8 eV ε₁ often grazes zero, so the plasmon can be many eV wide, and another zero could have counted. Its energy hasn't been tested against measurement."], "values": {"unscreened_plasma_energy_of_free_electrons_eV": 2.27, "least_unscreened_plasma_energy_over_polarisations_eV": 2.2, "polarisation_of_plasmon_and_onset": "none, as they are those of the mean ε", "lowest_plasmon_eV": 16.04, "interband_onset_eV": null, "reflectance_percent": {"450 nm": 46, "550 nm": 48, "633 nm": 53, "650 nm": 54}, "permittivity_at_633_nm": {"ε1": -1.7, "ε2": 16}, "interband_ε2": {"0.5 eV": 51, "0.75 eV": 55, "1 eV": 48, "1.25 eV": 38, "1.5 eV": 29, "2 eV": 16, "3 eV": 15, "5 eV": 11}, "plasmonic_quality_−ε1/ε2_at_633_nm": 0.1, "colour_CIELAB": {"L*": 75, "a*": 2, "b*": 2, "C*": 3}, "sunlight_absorbed_by_an_opaque_piece_percent": 43, "daylight_through_a_10_nm_film_percent": 29, "width_of_hyperbolic_range_eV": 0.0, "absorption_of_a_small_sphere_in_water_um2_per_um3": {"400 to 700 nm": 16, "700 to 1350 nm": 4.7}, "mean_interband_ε2_from_800_to_2500_nm": 44}, "structure": {"cell": {"a": 6.134, "c": 9.603}, "sites": [["Zr", "4e", 0, 0, 0.249], ["Zr", "8h", 0.2241, 0.2894, 0], ["Sn", "4d", 0, 0.5, 0.25], ["O", "2a", 0, 0, 0]], "relaxed_in": "r²SCAN", "starting_structure": "a calculated one from the Alexandria database"}, "ground_state": {"method": "r²SCAN", "program": "dft", "energy_above_hull_meV_per_atom": 120, "magnetic_order": "none"}, "notes_on_the_results": {"notes": ["The free electrons' plasma energy is 2.27 eV (2.2 across c and 2.4 along c). The mean ε₁ first rises through zero at 0.44 eV, but with an ε₂ of 65 that is too damped to count as a plasmon. The lowest zero that is sharp, or has little loss, is the plasmon at 16.04 eV.", "Up to 8 eV, the mean ε₂ of the transitions between bands has a local peak of 12 at 5.1 eV. It is already over 1 at 0.3 eV, the lowest energy that is looked at, so no onset is given. A clear window, in which it stays under 1 just above the plasmon, is looked for only where the plasmon lies under 5 eV.", "At 633 nm, by axis, ε is −4.0 + 17i across c and 3.0 + 15i along c. Depending on the polarisation, it reflects 56% across c and 46% along c, a contrast of 10 points.", "The absorption of a small sphere of it in water has no strong, clear peak between 0.5 and 5 eV, but rises to 40 μm² per μm³ by 5 eV. The sphere's plasmon needs ε₁ near −3.5 and a small ε₂.", "From 1.79 eV to 2.31 eV, ε₁ is negative for one polarisation and positive for another, and that is the widest of several such stretches. But to count as hyperbolic it has to be larger in size than ε₂ in both, and no such range is 0.05 eV wide. Within that stretch it comes nearest at 2.00 eV, where ε is −3.3 + 16i across c and 3.1 + 15i along c."]}, "run_times": {"this_property": ["r²SCAN single point with independent-particle optics (18 atoms, 150 k-points, 75-point k-mesh for the optics, 272 bands, k·p interpolation between the k-points): 2.9 min on 4 vCPUs (AMD EPYC)."]}}